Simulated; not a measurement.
{"material": "amorphous Ta₀.₆Si₀.₄O₁.₄N₀.₆ on 4H-SiC", "family": "amorphous insulators on GaN and silicon carbide", "design": {"channel": "4H-SiC", "host": "Ta", "guest": "Si", "share": 0.4, "nitrogen": 0.3}, "what": "one cell of amorphous Ta₀.₆Si₀.₄O₁.₄N₀.₆", "formula": "Ta21N21O49Si14", "method": "Quenched from the melt with the learned potential PET-MAD, which also gave the vibrations, and relaxed with its cell in r²SCAN (our DFT code). The gap with vibrations is from one snapshot, so its difference from the gap at rest is noisy. A gap is at Γ. It passes over one filled level for every 20 anions, and up to as many empty ones that are spread over fewer than ten atoms. The optical permittivity is from r²SCAN in VASP.", "check_against_measurements": {"summary": "Barriers for holes were compared with 18 photoemission values from three groups, mostly of simple oxides on GaN. A change of insulator within one group's values was 0.63 eV off, against 1.03 eV for predicting no change, but among the metal oxides alone it was hardly better than predicting no change. Barriers for electrons failed the same check (1.6 eV off, no better than no change), and oxynitrides, the interface's own dipole and the other properties are unchecked.", "properties": {"barrier for holes": {"bar": "missed, with an error in a change of 0.63 eV, where 0.5 was allowed and predicting no change gives 1.03", "least_change_taken_as_resolved": "0.65 eV"}}, "failed": {"barrier for electrons": "an error in a change of 1.63 eV, against a bar of 0.50 and 1.60 for predicting no change"}}, "known_limit": "Against 12 measured cases on GaN and SiC, ten of this method's conduction edges were within about 0.8 eV, as often high as low. MgO's was about 3 eV too low, and that of an oxide of Al and Ti 1.5 eV too high. So a change in the barrier for electrons between insulators was no better than predicting none.", "caveats": ["By our own rule, a cell is partly crystallised if its cations' strongest Bragg peak is over half a perfect crystal's. Glassy ones have 0.15 to 0.4 of it, and some lie between.", "The hybrid's gaps of these glasses can miss those of real films by about 2 eV either way. Silica's is 9.9 eV against a measured 8.9 (Afanas'ev and Stesmans, 2000), and MgO's barriers on GaN are 2.3 eV for holes and 0.1 for electrons, against a measured 1.2 and 2.8 (Supardan and colleagues, 2019)."], "quench_ps": 13.8, "partly_crystallised": false, "density_g_cm3": 5.565, "optical_permittivity_zz": 4.012, "gap_ev": {"r2scan": 2.928, "hse06": 3.764, "dielectric_dependent_pbe0": 4.513, "dielectric_dependent_pbe0_with_vibrations": 4.493}, "cations": {"Si": {"anions_around": 4.0, "median_bond_angstrom": 1.648}, "Ta": {"anions_around": 5.143, "median_bond_angstrom": 1.943}}, "largest_force_left_ev_angstrom": 0.066, "structure_from_learned_potential": {"lattice_angstrom": [[11.594, 0.0, 0.0], [0.0, 11.594, 0.0], [0.0, 0.0, 11.594]], "sites_fractional": [["Si", 0.0191, 0.6701, 0.3123], ["O", 0.5751, 0.4778, 0.668], ["O", 0.0628, 0.9672, 0.8093], ["Si", 0.3585, 0.4343, 0.1963], ["O", 0.6175, 0.7826, 0.5143], ["O", 0.3901, 0.8409, 0.6367], ["N", 0.1901, 0.753, 0.5907], ["O", 0.8418, 0.8892, 0.864], ["N", 0.0125, 0.9683, 0.367], ["O", 0.5307, 0.9623, 0.7828], ["O", 0.3723, 0.6036, 0.5831], ["O", 0.9512, 0.6826, 0.7371], ["N", 0.5409, 0.4393, 0.8812], ["N", 0.9585, 0.8841, 0.6018], ["Ta", 0.2872, 0.1809, 0.2752], ["Si", 0.9278, 0.8831, 0.4576], ["Ta", 0.6073, 0.5857, 0.7844], ["O", 0.849, 0.1497, 0.3425], ["Si", 0.7878, 0.2215, 0.6733], ["Ta", 0.7894, 0.707, 0.1665], ["N", 0.9652, 0.7404, 0.4332], ["Si", 0.1778, 0.3044, 0.0602], ["Ta", 0.9113, 0.9707, 0.7384], ["O", 0.334, 0.5296, 0.2927], ["O", 0.2882, 0.0049, 0.8715], ["O", 0.4773, 0.1953, 0.8478], ["O", 0.268, 0.1852, 0.4534], ["Ta", 0.7321, 0.7785, 0.9148], ["N", 0.1365, 0.3107, 0.6456], ["N", 0.4491, 0.3687, 0.4778], ["N", 0.676, 0.8277, 0.0648], ["O", 0.5895, 0.0016, 0.522], ["Ta", 0.4464, 0.045, 0.8907], ["Si", 0.2812, 0.8607, 0.5481], ["N", 0.2365, 0.4526, 0.4819], ["Ta", 0.29, 0.3176, 0.5578], ["O", 0.8395, 0.677, 0.9872], ["N", 0.0093, 0.1393, 0.5537], ["N", 0.661, 0.7515, 0.7618], ["Ta", 0.9599, 0.2401, 0.2346], ["Si", 0.1859, 0.6553, 0.905], ["O", 0.619, 0.6366, 0.9568], ["Si", 0.0069, 0.2825, 0.5812], ["Ta", 0.6073, 0.8811, 0.649], ["Ta", 0.6926, 0.0822, 0.4283], ["Ta", 0.1115, 0.0748, 0.456], ["O", 0.8718, 0.8502, 0.1842], ["Ta", 0.5885, 0.4888, 0.0299], ["N", 0.4011, 0.3031, 0.2612], ["N", 0.1871, 0.3054, 0.9186], ["Ta", 0.884, 0.0023, 0.2513], ["Ta", 0.2013, 0.787, 0.1174], ["Si", 0.5249, 0.3149, 0.359], ["Ta", 0.4005, 0.5263, 0.4447], ["O", 0.0145, 0.3575, 0.458], ["O", 0.6667, 0.2656, 0.7243], ["O", 0.8007, 0.9366, 0.4189], ["O", 0.7009, 0.7281, 0.301], ["O", 0.3342, 0.8486, 0.1845], ["N", 0.3542, 0.3507, 0.7112], ["O", 0.0172, 0.4509, 0.8126], ["O", 0.5061, 0.6421, 0.3879], ["O", 0.7482, 0.9437, 0.6692], ["N", 0.5261, 0.8678, 0.2975], ["O", 0.8451, 0.3588, 0.2249], ["N", 0.5033, 0.0151, 0.0409], ["N", 0.1078, 0.7501, 0.2341], ["O", 0.8544, 0.1235, 0.7514], ["Ta", 0.1868, 0.3928, 0.7883], ["N", 0.221, 0.7823, 0.8344], ["O", 0.5749, 0.1822, 0.3749], ["O", 0.4574, 0.6607, 0.7894], ["O", 0.354, 0.0361, 0.2944], ["O", 0.2376, 0.188, 0.1213], ["O", 0.8869, 0.3173, 0.6474], ["O", 0.2134, 0.9824, 0.5491], ["O", 0.2496, 0.411, 0.1168], ["O", 0.0765, 0.5476, 0.3467], ["O", 0.1408, 0.9004, 0.0147], ["O", 0.2524, 0.658, 0.0306], ["O", 0.9127, 0.6278, 0.2288], ["O", 0.1134, 0.1831, 0.3133], ["O", 0.7716, 0.535, 0.8181], ["Si", 0.5871, 0.7543, 0.3804], ["Ta", 0.3171, 0.6874, 0.7148], ["O", 0.0526, 0.6401, 0.9462], ["N", 0.6252, 0.4042, 0.3173], ["O", 0.0404, 0.5534, 0.5686], ["N", 0.9422, 0.108, 0.1439], ["Si", 0.7163, 0.409, 0.2109], ["O", 0.7526, 0.1654, 0.5489], ["Ta", 0.5174, 0.3386, 0.7564], ["Si", 0.1764, 0.9158, 0.8772], ["Ta", 0.9293, 0.575, 0.8515], ["Si", 0.3836, 0.8973, 0.305], ["N", 0.2325, 0.5615, 0.8016], ["O", 0.4553, 0.4941, 0.1139], ["O", 0.7142, 0.546, 0.1501], ["O", 0.7059, 0.0258, 0.235], ["Si", 0.0927, 0.4767, 0.4639], ["O", 0.3238, 0.8417, 0.4154], ["O", 0.0533, 0.3182, 0.1229], ["Ta", 0.0318, 0.7174, 0.5918], ["Ta", 0.5942, 0.9381, 0.1527], ["O", 0.6634, 0.3555, 0.0861]]}, "structure_after_r2scan": {"lattice_angstrom": [[11.411, 0.153, 0.097], [0.153, 11.766, 0.239], [0.097, 0.239, 11.723]], "sites_fractional": [["Si", 0.0208, 0.6755, 0.3148], ["O", 0.5814, 0.4773, 0.6701], ["O", 0.0594, 0.9569, 0.8018], ["Si", 0.355, 0.4349, 0.203], ["O", 0.6178, 0.7865, 0.5126], ["O", 0.394, 0.8391, 0.6309], ["N", 0.1908, 0.7581, 0.5922], ["O", 0.8356, 0.8798, 0.8614], ["N", 0.0091, 0.9754, 0.3639], ["O", 0.5289, 0.9578, 0.7806], ["O", 0.3684, 0.5992, 0.5826], ["O", 0.9561, 0.689, 0.7418], ["N", 0.5476, 0.4336, 0.8827], ["N", 0.9566, 0.8854, 0.595], ["Ta", 0.2883, 0.1851, 0.2779], ["Si", 0.9267, 0.8866, 0.4527], ["Ta", 0.6111, 0.5829, 0.7819], ["O", 0.8377, 0.1454, 0.3321], ["Si", 0.7893, 0.2163, 0.6733], ["Ta", 0.7903, 0.7053, 0.1672], ["N", 0.9668, 0.7458, 0.4327], ["Si", 0.1779, 0.3123, 0.0671], ["Ta", 0.9048, 0.962, 0.7351], ["O", 0.3445, 0.5298, 0.2968], ["O", 0.2829, 0.0009, 0.8648], ["O", 0.4738, 0.194, 0.8426], ["O", 0.2592, 0.1905, 0.4502], ["Ta", 0.7262, 0.7693, 0.9142], ["N", 0.1412, 0.306, 0.6564], ["N", 0.4543, 0.362, 0.4834], ["N", 0.6692, 0.818, 0.0623], ["O", 0.5851, 0.0061, 0.5263], ["Ta", 0.442, 0.0437, 0.8832], ["Si", 0.2825, 0.8628, 0.5456], ["N", 0.2415, 0.4505, 0.4868], ["Ta", 0.291, 0.313, 0.5622], ["O", 0.8396, 0.6731, 0.9903], ["N", 0.0114, 0.1457, 0.5522], ["N", 0.6614, 0.7484, 0.7585], ["Ta", 0.9547, 0.2341, 0.2271], ["Si", 0.1928, 0.6541, 0.9108], ["O", 0.6147, 0.6322, 0.9515], ["Si", 0.0126, 0.2836, 0.5886], ["Ta", 0.6026, 0.8765, 0.6478], ["Ta", 0.6953, 0.0846, 0.4361], ["Ta", 0.1083, 0.0771, 0.4529], ["O", 0.87, 0.8477, 0.1808], ["Ta", 0.5856, 0.4864, 0.0287], ["N", 0.4019, 0.3043, 0.2666], ["N", 0.2034, 0.3222, 0.928], ["Ta", 0.8783, 0.9983, 0.2407], ["Ta", 0.2064, 0.7888, 0.1159], ["Si", 0.5255, 0.3145, 0.3605], ["Ta", 0.4077, 0.5217, 0.4484], ["O", 0.0187, 0.3685, 0.4723], ["O", 0.667, 0.2614, 0.7245], ["O", 0.7945, 0.9375, 0.4123], ["O", 0.7015, 0.7252, 0.3018], ["O", 0.3335, 0.8581, 0.1834], ["N", 0.3564, 0.3562, 0.7094], ["O", 0.0226, 0.4546, 0.8119], ["O", 0.5083, 0.6444, 0.3973], ["O", 0.7464, 0.9387, 0.665], ["N", 0.5254, 0.868, 0.2978], ["O", 0.8454, 0.3618, 0.231], ["N", 0.4969, 0.0102, 0.0329], ["N", 0.1085, 0.7543, 0.2313], ["O", 0.851, 0.1136, 0.751], ["Ta", 0.1944, 0.3982, 0.7914], ["N", 0.2237, 0.7781, 0.8338], ["O", 0.5792, 0.1831, 0.3713], ["O", 0.4593, 0.6559, 0.7827], ["O", 0.3542, 0.039, 0.2964], ["O", 0.2419, 0.1954, 0.1252], ["O", 0.8876, 0.312, 0.6538], ["O", 0.2152, 0.985, 0.546], ["O", 0.234, 0.4123, 0.1417], ["O", 0.0833, 0.5558, 0.3546], ["O", 0.1365, 0.8944, 0.0086], ["O", 0.2587, 0.6593, 0.0342], ["O", 0.9162, 0.6296, 0.2347], ["O", 0.1064, 0.1874, 0.3092], ["O", 0.7774, 0.5398, 0.8218], ["Si", 0.5868, 0.7557, 0.3825], ["Ta", 0.3161, 0.6843, 0.7111], ["O", 0.0574, 0.6339, 0.9502], ["N", 0.6175, 0.4114, 0.3176], ["O", 0.047, 0.5606, 0.5745], ["N", 0.9413, 0.1061, 0.1386], ["Si", 0.7151, 0.4152, 0.2137], ["O", 0.7551, 0.1661, 0.55], ["Ta", 0.52, 0.3399, 0.7583], ["Si", 0.1748, 0.9097, 0.8722], ["Ta", 0.9356, 0.5778, 0.8555], ["Si", 0.3808, 0.9, 0.3034], ["N", 0.2383, 0.5624, 0.8073], ["O", 0.444, 0.4866, 0.105], ["O", 0.7116, 0.5487, 0.1488], ["O", 0.705, 0.0207, 0.2071], ["Si", 0.0965, 0.4832, 0.4719], ["O", 0.319, 0.8424, 0.413], ["O", 0.0432, 0.3158, 0.1117], ["Ta", 0.0316, 0.7219, 0.5922], ["Ta", 0.5896, 0.9332, 0.1455], ["O", 0.6665, 0.3592, 0.0931]]}, "run_times": ["r²SCAN and HSE06 on the channel's crystal in our DFT code (8 atoms): 8 s on 16 vCPUs (Intel Xeon).", "melt, quench and vibrations of the glass with PET-MAD, 6 runs (105 atoms): 1,956 to 2,543 s each on 4 vCPUs (AMD EPYC).", "r²SCAN relaxation of the glass in our DFT code, 6 runs (105 atoms): 209 to 774 s each on 16 vCPUs (Intel Xeon).", "levels of the glass in our DFT code, once with HSE06 and twice with dielectric-dependent PBE0, 6 runs (105 atoms): 257 to 499 s each on 16 vCPUs (Intel Xeon).", "melt and quench of the insulator on the channel with PET-MAD, 10 runs (283 atoms): 594 to 4,422 s each on 16 vCPUs (AMD EPYC, Intel Xeon).", "r²SCAN relaxation of the stack in our DFT code, 10 runs (379 atoms): 228 to 555 s each on 16 vCPUs (Intel Xeon)."]}